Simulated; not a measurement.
{"formula": "LaMnGa3", "space_group": "I-4m2", "property": "magnetic ground state among collinear orders", "method": {"name": "r²SCAN", "program": "dft", "known_error": "On metals of V to Ni other than oxides and halides in our tests, it told rightly whether a magnet has a net moment or is an antiferromagnet in 82 of 96, made strong magnets' net moments 14% too large on average, and gave moments to 13 of 22 that have no magnetic order. Its competing phases and elements may have used any of our builds. Put on one zero, their energies agreed within 0.13 meV per atom in nine of ten, but about one magnetic run in fifty ended in another state."}, "notes": ["The moments are spins alone, and a site's is that within a sphere whose radius is about 0.4 of its atom's shortest bond.", "A label such as Ga2 counts that element's sites, in the structure's order.", "Moments that are too large can reverse the polarisation's sign, as they do in iron.", "In our tests r²SCAN made most magnetic metals' net moments too large, a few by over half. A weak moment can be several times too large, and even a large one may not be real."], "caution": "Some of these results are doubtful; see the notes after them.", "values": {"magnetic_order": "ferromagnetic", "kind_of_order_is_decided_in_this_method": true, "net_moment_μB_per_formula_unit": 3.93, "magnetisation_T": 0.46, "site_moments_μB": {"Mn": 3.86, "Ga2": -0.05}, "spin_polarisation_at_fermi_level_percent": -31, "list_of_orders": [{"order": "parallel spins", "energy_meV_per_magnetic_atom": 0}, {"order": "spins opposed in none of the Mn–Mn pairs at 4.26 Å and half at 6.28 Å", "energy_meV_per_magnetic_atom": 49}, {"order": "spins opposed in all of the Mn–Mn pairs at 4.26 Å and half at 6.28 Å", "energy_meV_per_magnetic_atom": 91}, {"order": "spins opposed in none of the Mn–Mn pairs at 4.26 Å and all at 6.28 Å", "energy_meV_per_magnetic_atom": 109}]}, "structure": {"cell": {"a": 4.268, "c": 10.99}, "sites": [["La", "2a", 0, 0, 0], ["Mn", "2c", 0, 0.5, 0.25], ["Ga", "2d", 0, 0.5, 0.75], ["Ga", "4e", 0, 0, 0.3848]], "relaxed_in": "r²SCAN", "starting_structure": "a calculated one from the Alexandria database"}, "ground_state": {"method": "r²SCAN", "program": "dft", "energy_above_hull_meV_per_atom": 7}, "notes_on_the_results": {"notes": ["By their coarse meshes of k-points, the list's energies can be several meV off.", "The polarisation is averaged over about 0.1 eV, and is negative since it favours the minority spin.", "This is the lowest state found from five collinear starts. The list's distances and energies, per Mn, are from rougher runs with fewer k-points, on the structure relaxed from parallel spins. With the two compared states relaxed and with the full k-points, the best other state of short period (spins opposed in all of the pairs at 4.26 Å and half at 6.28 Å) lies 89 meV per Mn higher. An order that turns over less often, as with two layers up and two down, or unevenly, as with one spin in four, lies closer to parallel spins, at +47 meV per Mn with the full k-points, but isn't counted as the best other state. The list leaves out further states, from +149 up."]}}